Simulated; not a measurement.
{"material": "amorphous SiO₂/largely crystalline HfO₂ with an oxide layer of 75% Mg and 25% La", "family": "dipole layers between amorphous silica and largely crystalline hafnia", "design": {"dopant": "La", "codopant": "Mg", "share": 75}, "added_cations_1e14_per_cm2": {"La": 1.81, "Mg": 5.44}, "method": "Learned potentials made this structure. NEP89 quenched the two films, and PET-MAD relaxed them, and then, with every mass set to 25 u, melted the middle of the stack at 5000 K, held it at 3200 K for 4.5 ps, cooled it to 1400 K in 9 ps and then to 100 K, and relaxed it. r²SCAN at 500 eV (PAW, Γ point, dipole correction) then relaxed it for up to 12 steps, towards 0.12 eV/Å. Atoms tagged 0 stayed where the potentials put them, and those tagged 2 moved as one body. The undoped stacks' and crystalline oxides' values were calculated beforehand in the DFT code, with the same PAW files. A threshold shift is the vacuum step of a blank, which is the same stack with a layer of HfO₂, less this stack's.", "check_against_measurements": "This method missed its check: for six elements, differences between mean shifts were 0.32 V off, where 0.25 was allowed and predicting no change gives 0.44. That supports a large change's direction, and not its size. The other quantities are unchecked.", "limits": "There is no silicon channel, gate metal or fixed charge, and the layer was put at the interface by hand. The potentials have no explicit long-range electrostatics. PET-MAD's energies favour large dipoles more than r²SCAN's do, so it probably exaggerates differences between layers. The slab's free faces can set its gap. The melt's height is fixed by an assumed volume for each oxide, which the added thickness mostly repeats.", "note": "This is one small glass. Its step scatters from glass to glass by 0.6 to 1.2 V, depending on the layer, so only the mean of many is a prediction. A state's shares are as the DFT code divides it among the atoms, and another division would give other shares.", "zero_of_the_shifts": "The blank only adds HfO₂ to HfO₂, which should shift nothing, yet its vacuum step lies 0.26 ± 0.05 V from that of the stack with no layer, for an unknown cause. So the zero of these shifts is unsure by about that much, and those from the blank were mostly more negative than the measured ones.", "threshold_shift_of_all_cells_V": {"mean": -0.414, "standard_error": 0.083, "cells": 127, "mean_from_the_stack_with_no_layer": -0.152}, "r2SCAN": {"vacuum_step_hafnia_less_silica_eV": -2.182, "slab_gap_eV": 3.164, "highest_filled_state_shares": {"O": 0.94, "Si": 0.04, "Hf": 0.0, "Mg": 0.02, "La": 0.0}, "lowest_empty_state_shares": {"O": 0.4, "Si": 0.0, "Hf": 0.6, "Mg": 0.0, "La": 0.0}, "threshold_shift_V": 0.662, "largest_force_left_eV_per_angstrom": 0.109, "dopants": {"La": {"effective_coordination_number": 4.88, "oxygen_bond_angstrom": 2.46, "share_of_its_oxygens_on_Si": 0.64, "share_of_its_oxygens_on_Hf": 0.64}, "Mg": {"effective_coordination_number": 4.17, "oxygen_bond_angstrom": 2.001, "share_of_its_oxygens_on_Si": 0.7, "share_of_its_oxygens_on_Hf": 0.52}}, "Si_O_Si_bridges": 38, "oxygens_on_one_Si": 20, "O_O_bonds": 0}, "structure_from_the_learned_potentials": {"cell_angstrom": [10.5, 10.5, 29.0], "elements": "O Si O Si O O O Si O O Si Si O O Si Si O Si O Si O O O O O O Si O O Si Si O Si O O O O O O O O O Si O Si Si Si Si O O O O O O O O Si Si O O O O Si Si O O Si O O O O Si O O Hf O Hf O O O O O O O Hf Hf O Hf O O O O O O O O O O O Hf O Hf O O O Hf Hf O Hf O Hf O O O O Hf O O O O O Hf Hf Hf O Hf O Hf O O O O O Hf Hf O Hf Hf Hf O Hf O Hf O Mg Mg Mg La O O Mg La O O O Mg O Mg O O O", "tags": "10011010111001110001011000111001110010000001100101111000100010110011111012112111111111122212211122222221211122212221212122211111222121122221112211111111111111111", "positions_angstrom": [[8.533, 9.281, 13.896], [8.084, 5.656, 6.845], [2.458, 1.23, 8.041], [1.459, 2.12, 11.337], [4.236, 6.317, 10.214], [4.621, 7.228, 5.75], [2.244, 2.964, 10.162], [8.967, 0.831, 7.429], [4.827, 7.226, 12.77], [6.116, 8.061, 10.71], [3.578, 0.382, 16.268], [7.81, 8.662, 7.046], [7.625, 8.585, 8.68], [8.559, 6.558, 11.065], [3.628, 4.13, 15.26], [6.662, 9.258, 9.799], [8.011, 5.58, 8.473], [2.859, 3.557, 6.012], [8.404, 7.239, 6.518], [7.775, 5.767, 12.319], [5.014, 1.647, 7.488], [6.324, 5.509, 11.614], [0.108, 2.822, 11.938], [6.356, 9.006, 6.414], [0.539, 3.223, 8.21], [4.599, 8.04, 8.213], [6.752, 1.284, 11.387], [9.232, 4.216, 10.227], [5.815, 1.098, 12.693], [5.016, 5.669, 6.164], [3.93, 6.607, 8.64], [7.205, 10.275, 10.948], [1.226, 7.413, 9.511], [2.193, 3.418, 15.617], [9.648, 1.973, 6.481], [4.716, 5.544, 7.742], [1.072, 0.731, 10.636], [10.43, 6.488, 9.197], [6.643, 5.344, 6.08], [5.637, 10.237, 9.003], [2.336, 6.854, 8.397], [2.965, 3.714, 7.624], [6.07, 1.26, 8.635], [8.111, 2.123, 11.598], [5.337, 6.79, 11.31], [10.417, 3.417, 6.691], [4.815, 8.59, 6.684], [1.302, 6.636, 12.584], [9.85, 0.458, 8.724], [9.662, 9.46, 11.014], [0.093, 8.265, 15.36], [1.63, 2.595, 19.948], [1.545, 7.273, 11.094], [3.967, 4.629, 5.417], [7.546, 1.38, 7.988], [0.984, 8.976, 9.289], [9.666, 9.64, 15.072], [3.644, 0.997, 6.899], [3.87, 9.921, 6.469], [9.304, 4.615, 6.46], [1.931, 5.192, 12.65], [1.226, 3.705, 5.708], [9.081, 5.742, 9.696], [9.14, 3.35, 11.595], [8.76, 9.914, 6.642], [3.258, 1.998, 5.652], [0.074, 10.152, 9.95], [10.282, 6.79, 13.097], [6.013, 2.001, 10.085], [7.634, 6.666, 13.662], [2.371, 1.907, 12.619], [2.073, 2.758, 8.576], [3.508, 5.783, 15.339], [3.295, 9.142, 21.761], [8.414, 9.084, 18.186], [8.601, 5.047, 16.114], [1.542, 8.028, 22.047], [1.189, 5.435, 19.018], [3.2, 4.484, 18.089], [10.301, 3.071, 17.793], [4.261, 3.921, 13.781], [8.73, 5.432, 19.132], [5.015, 2.19, 19.749], [5.43, 7.873, 15.742], [3.085, 1.079, 19.408], [3.218, 6.232, 19.397], [6.919, 2.527, 17.874], [10.293, 0.115, 23.149], [8.542, 4.213, 23.576], [5.041, 4.212, 23.583], [10.305, 8.24, 18.154], [8.544, 1.407, 23.524], [1.545, 9.467, 23.573], [5.054, 7.632, 19.749], [3.728, 9.802, 18.931], [6.538, 5.024, 17.844], [10.292, 9.143, 21.76], [8.542, 9.465, 23.575], [5.042, 6.655, 23.526], [3.294, 5.362, 23.152], [10.29, 1.365, 21.565], [3.295, 0.112, 23.152], [1.54, 6.656, 23.518], [8.55, 2.683, 19.916], [1.539, 1.408, 23.522], [10.387, 1.68, 19.429], [1.355, 4.339, 17.277], [6.906, 7.617, 17.829], [6.793, 0.113, 23.152], [3.295, 3.893, 21.761], [8.541, 2.777, 22.05], [1.66, 7.734, 19.979], [6.789, 3.894, 21.762], [3.294, 1.366, 21.57], [5.043, 9.464, 23.579], [7.009, 1.262, 19.43], [6.787, 6.616, 21.57], [3.232, 7.382, 17.722], [6.79, 9.144, 21.76], [1.228, 0.26, 19.025], [10.292, 6.615, 21.565], [8.541, 8.028, 22.049], [6.791, 5.362, 23.154], [2.067, 7.562, 15.668], [5.0, 5.104, 19.718], [10.295, 6.788, 19.493], [2.566, 9.534, 16.425], [5.062, 8.725, 17.752], [1.546, 4.214, 23.575], [3.294, 6.616, 21.568], [5.046, 1.406, 23.528], [8.865, 0.283, 19.184], [8.544, 6.654, 23.519], [5.052, 3.646, 18.231], [8.404, 4.009, 17.789], [10.294, 3.891, 21.76], [5.043, 8.026, 22.05], [1.544, 2.777, 22.048], [10.294, 5.362, 23.148], [8.419, 7.822, 19.966], [6.718, 6.393, 19.453], [5.094, 10.288, 16.347], [5.042, 2.776, 22.052], [6.791, 1.368, 21.568], [4.191, 2.025, 13.251], [3.607, 5.796, 13.306], [1.519, 1.572, 14.369], [6.284, 5.803, 15.568], [4.909, 3.756, 16.206], [0.076, 0.416, 14.802], [9.234, 8.266, 12.336], [6.166, 9.25, 14.129], [8.626, 9.756, 16.359], [8.535, 4.392, 12.712], [3.394, 1.546, 17.46], [9.735, 6.368, 14.985], [3.387, 1.028, 14.816], [1.84, 9.012, 18.419], [6.502, 10.008, 18.655], [0.896, 5.945, 16.205], [2.222, 7.517, 13.713]]}, "structure_after_r2SCAN": {"cell_angstrom": [10.5, 10.5, 29.0], "elements": "O Si O Si O O O Si O O Si Si O O Si Si O Si O Si O O O O O O Si O O Si Si O Si O O O O O O O O O Si O Si Si Si Si O O O O O O O O Si Si O O O O Si Si O O Si O O O O Si O O Hf O Hf O O O O O O O Hf Hf O Hf O O O O O O O O O O O Hf O Hf O O O Hf Hf O Hf O Hf O O O O Hf O O O O O Hf Hf Hf O Hf O Hf O O O O O Hf Hf O Hf Hf Hf O Hf O Hf O Mg Mg Mg La O O Mg La O O O Mg O Mg O O O", "tags": "10011010111001110001011000111001110010000001100101111000100010110011111012112111111111122212211122222221211122212221212122211111222121122221112211111111111111111", "positions_angstrom": [[8.675, 9.271, 13.802], [8.084, 5.656, 6.845], [2.458, 1.23, 8.041], [1.495, 2.123, 11.31], [4.256, 6.309, 10.207], [4.621, 7.228, 5.75], [2.269, 2.986, 10.151], [8.967, 0.831, 7.429], [4.904, 7.138, 12.76], [6.133, 8.059, 10.709], [3.723, 0.355, 16.15], [7.81, 8.662, 7.046], [7.625, 8.585, 8.68], [8.592, 6.552, 11.027], [3.739, 4.06, 15.138], [6.664, 9.253, 9.787], [8.011, 5.58, 8.473], [2.859, 3.557, 6.012], [8.404, 7.239, 6.518], [7.813, 5.746, 12.258], [5.014, 1.647, 7.488], [6.381, 5.471, 11.53], [0.157, 2.823, 11.939], [6.356, 9.006, 6.414], [0.539, 3.223, 8.21], [4.599, 8.04, 8.213], [6.828, 1.268, 11.354], [9.274, 4.2, 10.197], [5.921, 1.068, 12.682], [5.016, 5.669, 6.164], [3.93, 6.607, 8.64], [7.252, 10.258, 10.921], [1.228, 7.415, 9.487], [2.302, 3.349, 15.499], [9.648, 1.973, 6.481], [4.716, 5.544, 7.742], [1.097, 0.758, 10.578], [10.43, 6.488, 9.197], [6.643, 5.344, 6.08], [5.637, 10.237, 9.003], [2.336, 6.854, 8.397], [2.965, 3.714, 7.624], [6.07, 1.26, 8.635], [8.188, 2.094, 11.559], [5.383, 6.762, 11.28], [10.417, 3.417, 6.691], [4.815, 8.59, 6.684], [1.352, 6.572, 12.504], [9.85, 0.458, 8.724], [9.699, 9.485, 11.024], [0.222, 8.243, 15.262], [1.736, 2.538, 19.791], [1.584, 7.272, 11.054], [3.967, 4.629, 5.417], [7.546, 1.38, 7.988], [0.984, 8.976, 9.289], [9.795, 9.609, 14.986], [3.644, 0.997, 6.899], [3.87, 9.921, 6.469], [9.304, 4.615, 6.46], [1.97, 5.125, 12.53], [1.226, 3.705, 5.708], [9.099, 5.725, 9.67], [9.193, 3.338, 11.566], [8.76, 9.914, 6.642], [3.258, 1.998, 5.652], [0.091, 10.164, 9.938], [10.342, 6.724, 13.031], [6.037, 1.994, 10.096], [7.692, 6.668, 13.582], [2.433, 1.857, 12.558], [2.073, 2.758, 8.576], [3.601, 5.706, 15.238], [3.42, 9.068, 21.598], [8.524, 9.013, 18.053], [8.688, 4.994, 15.964], [1.667, 7.954, 21.883], [1.308, 5.365, 18.888], [3.318, 4.428, 17.951], [10.405, 3.023, 17.636], [4.332, 3.866, 13.645], [8.848, 5.369, 18.957], [5.133, 2.129, 19.613], [5.481, 7.882, 15.635], [3.191, 1.021, 19.265], [3.334, 6.161, 19.245], [7.027, 2.448, 17.715], [10.418, 0.041, 22.986], [8.666, 4.138, 23.412], [5.165, 4.138, 23.419], [10.416, 8.172, 18.002], [8.669, 1.332, 23.361], [1.67, 9.392, 23.41], [5.179, 7.575, 19.593], [3.821, 9.749, 18.798], [6.641, 4.95, 17.7], [10.417, 9.068, 21.596], [8.666, 9.39, 23.412], [5.167, 6.581, 23.362], [3.419, 5.288, 22.988], [10.414, 1.291, 21.401], [3.42, 0.037, 22.988], [1.664, 6.582, 23.355], [8.66, 2.619, 19.76], [1.663, 1.334, 23.358], [10.495, 1.626, 19.253], [1.468, 4.28, 17.149], [7.025, 7.54, 17.659], [6.918, 0.039, 22.988], [3.42, 3.818, 21.597], [8.666, 2.703, 21.886], [1.772, 7.674, 19.825], [6.914, 3.819, 21.598], [3.419, 1.291, 21.406], [5.168, 9.389, 23.415], [7.126, 1.194, 19.267], [6.912, 6.542, 21.406], [3.342, 7.315, 17.583], [6.915, 9.07, 21.596], [1.334, 0.212, 18.851], [10.417, 6.54, 21.402], [8.666, 7.954, 21.886], [6.916, 5.287, 22.99], [2.194, 7.506, 15.562], [5.118, 5.042, 19.579], [10.41, 6.719, 19.332], [2.738, 9.489, 16.299], [5.168, 8.684, 17.623], [1.67, 4.14, 23.412], [3.419, 6.542, 21.404], [5.171, 1.332, 23.364], [8.979, 0.226, 19.02], [8.669, 6.579, 23.356], [5.159, 3.574, 18.083], [8.496, 3.945, 17.61], [10.418, 3.816, 21.597], [5.167, 7.951, 21.887], [1.669, 2.702, 21.884], [10.418, 5.288, 22.985], [8.542, 7.751, 19.811], [6.836, 6.32, 19.289], [5.248, 10.302, 16.27], [5.166, 2.701, 21.888], [6.916, 1.293, 21.404], [4.263, 1.98, 13.125], [3.645, 5.716, 13.191], [1.635, 1.546, 14.32], [6.342, 5.808, 15.437], [5.029, 3.682, 16.06], [0.187, 0.408, 14.787], [9.304, 8.203, 12.263], [6.322, 9.333, 14.079], [8.714, 9.702, 16.238], [8.564, 4.375, 12.672], [3.529, 1.519, 17.337], [9.848, 6.31, 14.904], [3.521, 0.981, 14.699], [1.948, 8.958, 18.275], [6.624, 9.924, 18.542], [0.997, 5.893, 16.107], [2.295, 7.427, 13.621]]}, "run_times": ["melt and quench of 2 cells with the learned potential PET-MAD, 64 runs (161 atoms): 1,964 to 5,217 s each on 4 vCPUs (AMD EPYC, Intel Xeon).", "r²SCAN relaxation, 127 runs (161 atoms): 102 to 968 s each on 16 vCPUs (AMD EPYC, Intel Xeon).", "HSE06 single point, 4 runs (161 atoms): 380 to 702 s each on 16 vCPUs (AMD EPYC, Intel Xeon)."]}